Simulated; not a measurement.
{"formula": "Ti2GaN", "space_group": "P6_3/mmc", "property": "plasma frequency and Fermi velocity", "method": {"name": "r²SCAN", "program": "The DFT code and BoltzTraP2 26.3.1", "known_error": "In our tests on 28 metals, its plasma frequencies missed the measured ones by 13% in the median and were mostly too high, most of all in the magnets Fe and FeSn, at 1.7 and 2.6 times the measured."}, "notes": ["BoltzTraP2 interpolated the bands from 2728 irreducible k-points. The sums over the Fermi surface are at 300 K, without spin–orbit coupling. The plasma frequency is Drude's, unscreened. All electrons are taken to have one mean free path λ, which isn't calculated. Correlations that make electrons heavier are left out."], "values": {"plasma_frequency_eV": 3.81, "rms_fermi_velocity_1e5_m_per_s": 4.21, "resistivity_times_mean_free_path_1e-16_ohm_m2": 15.3, "lowest_plasma_frequency_eV": 3.77, "highest_plasma_frequency_eV": 3.84, "resistivity_times_mean_free_path_along_best_axis_1e-16_ohm_m2": 13.9, "resistivity_times_mean_free_path_along_worst_axis_1e-16_ohm_m2": 16.1}, "structure": {"cell": {"a": 2.997, "c": 13.263}, "sites": [["Ti", "4f", "1/3", "2/3", 0.5869], ["Ga", "2c", "1/3", "2/3", 0.25], ["N", "2a", 0, 0, 0]], "relaxed_in": "r²SCAN", "starting_structure": "a calculated one from the Materials Project"}, "ground_state": {"method": "r²SCAN", "program": "dft", "energy_above_hull_meV_per_atom": 0, "magnetic_order": "none"}, "notes_on_the_results": {"notes": ["The plasma frequency is 3.84 eV in the ab plane and 3.77 along c, with a root mean square of 3.81.", "The resistivity times λ is 16.1 × 10⁻¹⁶ Ω m² in the ab plane and 13.9 along c, with a harmonic mean of 15.3."]}, "run_times": {"this_property": ["r²SCAN single point with band energies, 2 runs (8 atoms, 507 k-points): 6 s (bands at 90 k-points) and 8 s (bands at 156 k-points) on 4 vCPUs (AMD EPYC).", "r²SCAN single point with band energies, 8 runs (8 atoms, 507 k-points): from 4 s (bands at 320 k-points) to 26 s (bands at 1,364 k-points) on 16 vCPUs, summing to 87 s.", "BoltzTraP2, band interpolation and Boltzmann transport, 5 runs (8 atoms, 6 bands): from 6 s (156 irreducible k-points) to 99 s (2,728 irreducible k-points) on 4 vCPUs (AMD EPYC), summing to 2.3 min.", "Together these used 33 vCPU-minutes."]}}